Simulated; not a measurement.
{"formula": "SrAg2F4", "space_group": "Cmmm", "property": "spin–orbit splittings at the band edges", "method": {"name": "r²SCAN with spin–orbit coupling", "program": "dft", "known_error": "In our tests on 11 semiconductors with no atom heavier than tellurium, r²SCAN's split-off energies were typically 5% under the measured ones (in Carrier and Wei, arXiv:cond-mat/0403409), while its gaps are usually too narrow, and its spin splittings have had only one test against measurement (Sakano et al., arXiv:1205.3005)."}, "notes": ["The bands, and so the gap, were made self-consistent with spin–orbit coupling, with no atom moved.", "The crystal has an inversion, which with time reversal keeps every level twofold, so no band's spins are split.", "Coordinates of k are in the reciprocal axes of the conventional cell.", "The remaining notes are on the crystal's structure and ground state.", "r²SCAN puts Cu's and Ag's filled d levels too high, so such a compound's gap is typically 1 to 2 eV too narrow, and can close."], "caution": "Some of these results are doubtful; see the notes after them.", "values": {"r²SCAN_gap_without_the_coupling_eV": 1.57, "r²SCAN_gap_with_the_coupling_eV": 1.47, "valence_top_at": "zone-boundary point k = (0, 1, 0)", "conduction_bottom_at": "Γ", "valence_spin_splitting_meV": 0, "valence_spin_splitting_coefficient_α_eV_Å": 0, "conduction_spin_splitting_meV": 0, "conduction_spin_splitting_coefficient_α_eV_Å": 0}, "structure": {"cell": {"a": 5.789, "b": 8.85, "c": 4.103}, "sites": [["Ag", "4i", 0, 0.2001, 0], ["Sr", "2c", 0.5, 0, 0.5], ["F", "4f", 0.25, 0.25, 0.5], ["F", "4g", 0.2706, 0, 0]], "relaxed_in": "r²SCAN", "starting_structure": "a calculated one from the Alexandria database"}, "ground_state": {"method": "r²SCAN", "program": "dft", "energy_above_hull_meV_per_atom": 80, "magnetic_order": "none"}, "notes_on_the_results": {"notes": ["Without the coupling, the valence edge at the zone-boundary point k = (0, 1, 0) has three levels within 272 meV. With it, the second pair of levels there lies 230 meV lower than the first, and the third 398 meV lower. The closest fit to one threefold level has a split-off energy of 239 meV, with the reverse of the coupling's sign in p orbitals. That doesn't count as a value, since unrelated levels can fit an energy so far under their spread by chance.", "Without the coupling, the conduction edge isn't a threefold level that lies clear of the other bands, so it gets no split-off energy."]}, "run_times": {"this_property": ["r²SCAN+SOC single point with band energies (7 atoms, 90 k-points, with a search for the band edges over many further k-points): 10 s on 16 vCPUs (AMD EPYC)."]}}